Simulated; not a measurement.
{"formula": "MgZn2Te3", "space_group": "Cc", "property": "point defect", "of": {"defect": "Te on Zn's site", "site": ["Zn", "4a", 0.0005, 0.2537, 0.4993]}, "method": {"name": "r²SCAN+rVV10 supercell at one k-point, searched from several starting structures in PBEsol, corrected for its size, and set against HSE06's band edges", "program": "VASP 6.6.1, with our DFT code for the band edges and the permittivity, and pydefect 0.10.1 for the correction", "known_error": "This sort of defect wasn't checked systematically, but donors' levels deeper than 0.1 eV were 0.4 eV from measured ones on average, and anion vacancies' 0.6 eV; formation energies were 0.5 eV off for Schottky and Frenkel pairs, nearly all in halides, and a like calculation of neutral oxygen vacancies was 0.8 eV off."}, "notes": ["Charges from +4 to −2 were calculated, in a supercell of 48 atoms whose images lie 11.6 Å apart. There, at one mean-value k-point, away from Γ, VASP relaxed 32 defect structures with PBEsol, and then, with r²SCAN+rVV10, the best at each charge that the defect held. A relaxation stops, often at its first step in the second functional, once it is predicted to gain under 4 meV more in the first or 8 meV in the second, and that gain is counted. One that runs out of steps may have up to 50 meV left. The size correction (after Kumagai and Oba) uses a static permittivity of 9.2 to 9.3 by axis. Of two sites it is on the one that is lowest at a charge of +4, by 0.01 eV in PBEsol. Its other charges were started only there, and on another site its levels may differ.", "The remaining notes are on the crystal's structure and ground state.", "The gap in r²SCAN+rVV10 is typically 20 to 30% too narrow, by our tests.", "With spin–orbit coupling a gap in r²SCAN+rVV10 is usually too narrow, so it needn't be nearer the real one than the gap without."], "caution": "Some of these results are doubtful; see the notes after them.", "structure": {"cell": {"a": 7.594, "b": 13.187, "c": 7.57, "beta": 109.24}, "sites": [["Mg", "4a", 0, 0.0854, 0], ["Zn", "4a", 0.0005, 0.2537, 0.4993], ["Zn", "4a", 0.0011, 0.417, -0.0005], ["Te", "4a", 0.3681, 0.4094, 0.1139], ["Te", "4a", 0.3702, 0.2424, 0.6284], ["Te", "4a", 0.3875, 0.082, 0.1295]], "relaxed_in": "r²SCAN+rVV10", "starting_structure": "a calculated one from the Alexandria database"}, "values": {"host_band_gap_eV": 2.59, "stable_charges": [2, 1, 0, -1, -2], "transition_levels": [{"charges": "+2/+1", "above_valence_band_eV": 0.2, "below_conduction_band_eV": 2.39}, {"charges": "+1/0", "above_valence_band_eV": 0.65, "below_conduction_band_eV": 1.93}, {"charges": "0/-1", "above_valence_band_eV": 1.47, "below_conduction_band_eV": 1.11}, {"charges": "-1/-2", "above_valence_band_eV": 1.79, "below_conduction_band_eV": 0.8}], "formation_energy_with_fermi_level_at_valence_band_top_eV": {"+2": 1.05, "+1": 1.25, "0": 1.91, "-1": 3.38, "-2": 5.17}, "formation_energy_with_fermi_level_in_mid_gap_eV": 1.91, "growth_for_these_energies": {"favours_the_defect": "most", "chemical_potentials_from_elements_at_0_K_eV": {"Te": -0.09, "Zn": -0.98}, "in_equilibrium_with": ["the phases into which the crystal would decompose, in its place", "solid MgTe from the Materials Project", "solid ZnTe from the Materials Project", "solid MgTe₂ from the Materials Project"]}, "opposite_growth": {"chemical_potentials_from_elements_at_0_K_eV": {"Te": -1.07, "Zn": 0.0}, "in_equilibrium_with": ["the phases into which the crystal would decompose, in its place", "elemental Zn", "solid ZnTe from the Materials Project"], "adds_to_formation_energy_eV": 1.96}, "unpaired_electrons": {"+2": 0, "+1": 1, "0": 0, "-1": 1, "-2": 0}, "capture_of_a_carrier": {"charge_before": -1, "captures": "hole", "zero_phonon_line_eV": 1.47, "relaxation_energy_eV": 0.7, "mean_phonon_energy_meV": 12, "huang_rhys_factor": 60.1, "classical_barrier_to_nonradiative_capture_eV": 0.21, "emission_peak_if_radiative_eV": 0.77, "emission_width_at_300_K_eV": 0.45}}, "ground_state": {"method": "r²SCAN+rVV10", "program": "our DFT code", "energy_above_hull_meV_per_atom": 15, "magnetic_order": "none"}, "notes_on_the_results": {"notes": ["Aligned by the mean electrostatic potential, HSE06's valence-band top lies 0.27 eV below r²SCAN+rVV10's, and its conduction-band bottom 0.15 eV above r²SCAN+rVV10's, whose gap is 2.17 eV with the supercell's settings. These values leave out spin–orbit coupling, which narrows the ground state's gap by 0.25 eV. Unless it is said below, a deep level stays put while those edges move, so its depth changes by that edge's shift.", "At a charge of +2, it has 4 Te at 2.91 to 3.00 Å, where Zn had 4 Te at 2.65 Å. At a charge of +1, with one unpaired electron and 84% of the atoms' spin on two Te, it has 4 Te at 2.89 to 3.31 Å, where Zn had 4 Te at 2.65 Å, and lies 0.7 Å off the site. At a charge of 0, it has 3 Te at 2.89 to 2.95 Å and 1 Mg at 3.44 Å, where Zn had 4 Te at 2.65 Å (of which 1 Te is now 3.63 Å away), and lies 1.1 Å off the site. At a charge of −1, with one unpaired electron and 81% of the atoms' spin on two Te, it has 3 Te at 2.86 to 3.30 Å and 1 Mg at 3.00 Å, where Zn had 4 Te at 2.65 Å (of which 1 Te is now 3.71 Å away), and lies 1.4 Å off the site, and one Te atom has moved 0.9 Å away from the defect's site. At a charge of −2, it has 2 Te at 2.83 to 3.03 Å and 2 Mg at 2.87 to 3.36 Å, where Zn had 4 Te at 2.65 Å (of which 2 Te are now 3.64 to 3.76 Å away), and lies 1.6 Å off the site, and one Te atom has moved 1.2 Å away from the defect's site.", "These energies put the crystal 15 meV per atom above its competing phases of other formulas, which is within the functional's error, so it is taken as level with them, which narrows the chemical potentials' range or fixes them.", "At a charge of −1 the defect can capture a hole from the valence-band top, which frees 1.47 eV. The atoms then move, by 11.8 amu^½ Å in mass-weighted distance, and give 0.70 eV to phonons, so the emission peaks at 0.77 eV. Of that relaxation, 0.07 eV is the correction for the cell's size, mostly for the ions' polarisation beyond it. The motion and its forces are only those within the cell. By the forces that set off that motion, the phonons' mean energy is 12 meV, and so the Huang–Rhys factor is 60. That makes the band 0.21 eV wide at half its height in the cold, and 0.45 eV at 300 K. The two states' parabolas cross 0.21 eV up, which is the classical barrier to capture without light. Any error in HSE06's gap passes into these energies. Stiff modes rule the phonons' mean energy, so the Huang–Rhys factor is a lower bound. In our tests in GaN, this method's emission peaks were 0.15 to 0.9 eV too low.", "That near the valence-band top, and at so high a charge, (+2/+1) may not lie in the gap at all, given the error of the correction for the cell's size.", "The level (+2/+1) lies inside r²SCAN's own valence band, and would leave the gap if it moved with that edge to HSE06's. Only the nearest neighbours are listed, so longer bonds may be left out. HSE06 often makes so wide a gap too narrow, by a few tenths of an eV or, in the widest, by over 2 eV, so levels may lie further from one edge or both than is given, and one just inside the true gap may be missed. The edges' error also passes into the formation energies of charged states, and of those with a shallow or localised carrier."]}, "run_times": {"this_property": ["Our DFT code, r²SCAN single point, 2 runs (12 atoms): 14 s (3×3×3 k-mesh) and 23 s (5×5×5 k-mesh) on 4 vCPUs.", "Our DFT code, r²SCAN single point with band energies, 3 runs (12 atoms): from 13 s (3×3×3 k-mesh, bands at 5 k-points) to 76 s (4×4×4 k-mesh, bands at 4 k-points) on 4 vCPUs, summing to 1.9 min.", "Our DFT code, HSE06 single point with band energies (12 atoms, 3×3×3 k-mesh, bands at 3 k-points): 2.2 min on 16 vCPUs (AMD EPYC).", "Our DFT code, r²SCAN DFPT Γ-point phonons, permittivity and Born charges with their ground state (12 atoms, 36 k-points, 6×6×6 k-mesh for the density and further k-points of its own for the field's response): 9 s on one H100 GPU.", "pydefect, finite-size charge corrections, 31 runs: 2 to 3 s each on 4 vCPUs, summing to 67 s.", "Its runs, timed or not, include those on the perfect crystal, and any on an element, but not those behind its hull of competing phases."]}}